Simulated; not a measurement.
{"formula": "Sc3RhIn3Si2", "space_group": "P-62m", "property": "electric field gradients and quadrupole couplings", "method": {"name": "r²SCAN", "program": "dft", "known_error": "In our tests on 74 crystals, 83 quadrupole couplings of various elements lay typically 10% from the measured ones, and within 25% four times in five, though small ones can be far off."}, "notes": ["The gradients are for atoms at rest. Vzz is the tensor's principal value of largest size. A coupling is the size of eQVzz/h, for the isotope's tabulated quadrupole moment Q (Stone, IAEA, INDC(NDS)-0833, 2021).", "Spin–orbit coupling is left out, which can move the gradients at and beside In. In our tests it moved some heavy elements' by next to nothing, and Bi's in Bi₂Se₃ by over half."], "caution": "Some of these results are doubtful; see the notes after them.", "structure": {"cell": {"a": 6.992, "c": 4.114}, "sites": [["Sc", "3f", 0.4074, 0, 0], ["Rh", "1a", 0, 0, 0], ["In", "3g", 0.7471, 0, 0.5], ["Si", "2d", "1/3", "2/3", 0.5]], "relaxed_in": "r²SCAN", "starting_structure": "a calculated one from the Alexandria database"}, "values": {"sites": {"Sc": {"Vzz_1e21_V_per_m2": 1.09, "asymmetry": 0.93, "isotope": "45Sc", "quadrupole_coupling_size_MHz": 5.77, "highest_NQR_line_MHz": 1.12}, "Rh": {"Vzz_1e21_V_per_m2": 2.98, "asymmetry": 0.0}, "In": {"Vzz_1e21_V_per_m2": -12.3, "asymmetry": 0.43, "Vzz_axis": "along c", "isotope": "115In", "quadrupole_coupling_size_MHz": 230, "highest_NQR_line_MHz": 37.8}, "Si": {"Vzz_1e21_V_per_m2": -2.54, "asymmetry": 0.0}}}, "ground_state": {"method": "r²SCAN", "program": "dft", "energy_above_hull_meV_per_atom": 114, "magnetic_order": "none"}, "notes_on_the_results": {"notes": ["By Löwdin's projections, In's p orbital along the axis of Vzz holds 0.97 electrons, and the two across it 0.71 each on average. These counts move charge from anions to cations, so they compare only between sites with like neighbours, and to about 0.03 electron. In our tests such counts followed large changes of a gradient, but not always those of about 10%.", "At Sc, Rh and Si, a coarser mesh of k-points may change the gradient by up to a quarter, or by 0.04 × 10²¹ V/m² where it is small.", "Where the asymmetry is near 1, Vzz's sign and axis say little."]}, "run_times": {"this_property": ["r²SCAN single point with electric field gradients (9 atoms, 2,880 k-points): 20 s on 16 vCPUs (Intel Xeon).", "r²SCAN single point with electric field gradients (9 atoms, 1,296 k-points): 47 s on 4 vCPUs (Intel Xeon).", "r²SCAN single point (9 atoms, 588 k-points): 35 s on 4 vCPUs (Intel Xeon).", "Together these used 11 vCPU-minutes."]}}